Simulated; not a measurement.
{"formula": "YAgS2", "space_group": "P3m1", "property": "dielectric response", "method": {"name": "r²SCAN perturbation theory, at 0 K", "program": "dft", "known_error": "In our tests against measurements, in r²SCAN, electronic permittivities over 5, in transition metals' compounds, were typically 16% too high (12 crystals), and static ones under 20 in those compounds were 13% off (10, mostly measured at room temperature)."}, "notes": ["The indices and the reflectance, at normal incidence, hold well below the gap and above the vibrations, and the polarisability is by Clausius and Mossotti's relation. A single permittivity is a mean over directions, and the single index and the reflectance follow from the mean electronic permittivity. The principal indices are listed lowest first, and the birefringence is their spread.", "Tensors have x along a and y in the plane of a and b, and a Born tensor is that of the atom at its site's listed position, with a row for each direction of the field. An element's sites are numbered in the structure's order.", "The listed frequencies are harmonic, at Γ and transverse, with each degenerate set given once. Stability away from Γ wasn't calculated.", "The static permittivity is for a cell that keeps its shape, so it leaves out any part from a piezoelectric strain.", "The remaining notes are on the crystal's structure and ground state.", "r²SCAN puts Cu's and Ag's filled d levels too high, so such a compound's gap is typically 0.6 to 1.1 eV too narrow, and can close."], "caution": "Some of these results are doubtful; see the notes after them.", "structure": {"cell": {"a": 4.033, "c": 6.634}, "sites": [["Ag", "1a", 0, 0, 0], ["Y", "1b", "1/3", "2/3", 0.4217], ["S", "1a", 0, 0, 0.6283], ["S", "1c", "2/3", "1/3", 0.1869]], "relaxed_in": "r²SCAN", "starting_structure": "a calculated one from the Open Quantum Materials Database"}, "values": {"static_permittivity": 13.4, "electronic_permittivity": 6.2, "ionic_permittivity": 7.17, "refractive_index": 2.49, "principal_refractive_indices": [2.49, 2.49, 2.493], "birefringence": 0.004, "reflectance_below_the_gap": 0.182, "electronic_polarisability_Å3_per_formula_unit": 14.1, "static_permittivity_tensor": [[15.6, 0, 0], [0, 15.6, 0], [0, 0, 8.84]], "electronic_permittivity_tensor": [[6.2, 0, 0], [0, 6.2, 0], [0, 0, 6.22]], "born_charges_e": [{"site": "Ag", "mean": 1.02, "tensor": [[1.01, 0, 0], [0, 1.01, 0], [0, 0, 1.03]]}, {"site": "Y", "mean": 3.83, "tensor": [[4.31, 0, 0], [0, 4.31, 0], [0, 0, 2.87]]}, {"site": "S1", "mean": -2.35, "tensor": [[-2.5, 0, 0], [0, -2.5, 0], [0, 0, -2.06]]}, {"site": "S2", "mean": -2.49, "tensor": [[-2.81, 0, 0], [0, -2.81, 0], [0, 0, -1.85]]}], "infrared_active_frequencies_cm-1": [53, 133, 192, 225, 247, 320], "permittivity_that_each_adds": [0.22, 0.03, 5.51, 0.56, 0.65, 0.19], "other_optical_frequencies_cm-1": [], "highest_polar_longitudinal_frequency_cm-1": 342}, "ground_state": {"method": "r²SCAN", "program": "dft", "energy_above_hull_meV_per_atom": 8, "magnetic_order": "none"}, "notes_on_the_results": {"notes": ["The k-mesh may be coarse for the vibrations. It wasn't refined further, since a small error in their forces would change the static permittivity by under 4%.", "Of the 7.17 that the ions add to the mean permittivity, 5.51 comes from the vibration at 192 cm⁻¹ (kinetic energy 72% S and 27% Y) and 0.65 from that at 247 cm⁻¹ (70% S and 30% Y). The lowest vibration that adds 0.1 or more is at 53 cm⁻¹ (57% Ag, 30% Y and 13% S), and adds 0.22. The polar vibrations' mean frequency, weighted by what each adds and taken over inverse squares, is 168 cm⁻¹.", "The lowest optical vibration's kinetic energy is 57% Ag, 30% Y and 13% S, and the highest one's 93% S.", "The remaining notes are on the crystal's structure and ground state.", "The crystal lies 8 meV per atom above another structure of this formula, one built by analogy with a form of YCuS₂, in space group Pnma."]}, "run_times": {"this_property": ["r²SCAN DFPT Γ-point phonons, permittivity and Born charges with their ground state (4 atoms, 196 k-points, further k-points of its own for the field's response): 35 s on 4 vCPUs (AMD EPYC)."]}}